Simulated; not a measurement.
{"formula": "TlRhUSe3", "space_group": "Cmcm", "property": "band gap", "method": {"name": "HSE06, without phonons or spin–orbit coupling", "program": "dft", "known_error": "In our tests HSE06 left no gap in two magnets that are measured to have one of about 1 eV or more."}, "notes": ["The calculation keeps the crystal's symmetry, so it could miss a gap that needs orbitals or charges to order, or atoms to pair.", "Spin–orbit coupling, which is left out, can open a gap in a partly filled 4d or 5d shell.", "The remaining notes are on the crystal's structure and ground state.", "A partly filled 5f shell has several states in r²SCAN, and a calculation can end in one that is up to 0.1 eV per atom above the lowest, with another gap and another ranking of the magnetic orders.", "The ground state's moments on uranium are the spins alone, without the orbital moments that spin–orbit coupling brings. The real moments on uranium, and their order, may be quite different, or they may vanish.", "r²SCAN puts the filled 5f levels of uranium too high and the empty ones too low, which can close a gap.", "r²SCAN+rVV10 can give a metal moments that are too large, or that the real one lacks, and can choose the wrong order."], "caution": "The crystal's structure or ground state is in some doubt; see the notes after the results.", "structure": {"cell": {"a": 3.766, "b": 15.028, "c": 10.416}, "sites": [["Tl", "4c", 0, 0.2432, 0.25], ["Rh", "4c", 0, 0.5335, 0.25], ["U", "4a", 0, 0, 0], ["Se", "4c", 0, 0.93, 0.25], ["Se", "8f", 0, 0.3651, 0.5542]], "relaxed_in": "r²SCAN+rVV10", "starting_structure": "a calculated one from the Open Quantum Materials Database"}, "values": {"band_gap_eV": 0.0}, "ground_state": {"method": "r²SCAN+rVV10", "program": "dft", "energy_above_hull_meV_per_atom": 51, "band_gap_eV": 0.0, "band_gap_with_spin_orbit_eV": 0.0, "magnetic_order": "antiferromagnetic", "kind_of_order_is_decided_in_this_method": false}, "notes_on_the_results": {"notes": ["The remaining notes are on the crystal's structure and ground state.", "The magnetic order is undecided, since the lowest states are too close to rank with confidence."]}, "run_times": {"this_property": ["HSE06 single point with band energies, 2 runs (24 atoms, 24 k-points, bands at 10 k-points, spin-polarised): 21 to 51 min each on 32 vCPUs (AMD EPYC).", "PBEsol+U single point, with its SCF unconverged (24 atoms, 6 k-points, spin-polarised): 3.2 min on 4 vCPUs (Intel Xeon).", "PBEsol+U single point, 2 runs (24 atoms, 6 k-points, spin-polarised): 43 s to 11 min each on 4 vCPUs (Intel Xeon).", "PBEsol+U single point (24 atoms, 6 k-points, spin-polarised): 2.5 min on 16 vCPUs (AMD EPYC).", "PBEsol+U search for the lowest filling of the orbitals (24 atoms, 6 k-points, spin-polarised, light settings): 4.6 min on 16 vCPUs (AMD EPYC).", "HSE06 single point with band energies, with its SCF unconverged, 4 runs (24 atoms, 24 k-points, bands at 10 k-points, spin-polarised): 4.2 to 10 min each on 32 vCPUs (AMD EPYC), summing to 27 min.", "Together these used 55 vCPU-hours."]}}